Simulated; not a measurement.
{"formula": "Y3AgAl3", "space_group": "C2/m", "property": "Bader charges", "method": {"name": "r²SCAN, with Bader's analysis of the density", "program": "our DFT code", "known_error": "In our tests on over 100 crystals, our DFT code's and VASP's mean charges of an element differed by 0.01 e in the median, and by about 0.3 e at most, in perchlorates, where our DFT code's match a calculation with all the electrons."}, "notes": ["Sites are numbered by element in the order of the structure's list, and are given only where an element's atoms differ by 0.05 e or more.", "A Bader charge is not an oxidation state: in a salt it's usually smaller, and in an alloy it also counts how the atoms share the space.", "Our own script averages the atoms' charges, and gives any maximum of the density on a bond between two like atoms of a non-metal or metalloid to those atoms.", "Electrons between the atoms, as in an electride, count as an atom's unless the density has a maximum there."], "caution": "The crystal's structure or ground state is in some doubt; see the notes after the results.", "structure": {"cell": {"a": 10.969, "b": 4.471, "c": 14.449, "beta": 110.09}, "sites": [["Y", "4i", 0.03, 0, 0.3789], ["Y", "4i", 0.1027, 0, 0.9219], ["Y", "4i", 0.2413, 0, 0.2243], ["Ag", "4i", 0.2533, 0, 0.6021], ["Al", "4i", 0.3703, 0, 0.4575], ["Al", "4i", 0.3919, 0, 0.9245], ["Al", "4i", 0.4636, 0, 0.7673]], "relaxed_in": "r²SCAN", "starting_structure": "a calculated one from the Alexandria database"}, "values": {"mean_charges_e": {"Y": 1.54, "Ag": -1.86, "Al": -0.92}, "charges_of_unlike_sites_e": {"Y1": 1.59, "Y2": 1.5, "Y3": 1.54, "Al1": 0.05, "Al2": -1.56, "Al3": -1.25}, "mean_basin_volumes_Å3": {"Y": 18.3, "Ag": 29.7, "Al": 27.2}}, "ground_state": {"method": "r²SCAN", "program": "our DFT code", "energy_above_hull_meV_per_atom": 20, "magnetic_order": "ferromagnetic"}, "notes_on_the_results": {"notes": ["The remaining notes are on the crystal's structure and ground state.", "DFT often gives a metal weak moments that the real one lacks, so this one's may not be real."]}, "run_times": {"this_property": ["Our DFT code, r²SCAN single point with Bader charges (14 atoms, 288 k-points, spin-polarised): 51 s on 16 vCPUs (AMD EPYC)."]}}